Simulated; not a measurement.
{"formula": "AgIn2Po3I", "space_group": "Cm", "property": "refractive index and optical absorption", "method": {"name": "r²SCAN+rVV10 by independent particles, moved to HSE06's gap, without excitons, local fields, phonons or spin–orbit coupling", "program": "dft", "known_error": "In our test on PbTe, whose gap spin–orbit coupling nearly closes, this method falsely made it a solar cell of 28% efficiency."}, "notes": ["The onsets share the error of HSE06's gap. We have no test against measurement on compounds of Po or At, and in our tests on 56 of Tl, Pb or Bi, HSE06 without spin–orbit coupling missed the measured gap by 0.5 eV on average, and was usually too wide.", "The remaining notes are on the crystal's structure and ground state.", "Nearly all the compounds of Po from which the hull is built are copies of like elements' compounds, so a missing competing phase is likelier than usual.", "Without spin–orbit coupling, the gap in r²SCAN+rVV10 of a compound of Pb, Bi or Po can be far wider than the real one, as it is in PbTe and Bi₂Te₃.", "With spin–orbit coupling a gap in r²SCAN+rVV10 is usually too narrow, so it needn't be nearer the real one than the gap without."], "caution": "Some of these results are doubtful; see the notes after them.", "values": {"refractive_index_at_long_wavelengths": 3.12, "electronic_permittivity": 9.76, "refractive_index_at_589_nm": 3.55, "refractive_index_at_589_nm_by_polarisation": {"along c": 3.51, "along b": 3.4, "perpendicular to the bc plane": 3.76}, "birefringence_at_long_wavelengths": 0.084, "birefringence_at_589_nm": 0.359, "abbe_number": null, "onset_of_direct_absorption_at_1_per_μm_eV": 0.79, "onset_above_band_gap_eV": 0.21, "onset_of_direct_absorption_at_10_per_μm_eV": 1.83, "direct_absorption_at_589_nm_per_μm": 18, "efficiency_of_an_ideal_solar_cell_0.5_μm_thick_by_direct_absorption_percent": 16.4}, "structure": {"cell": {"a": 14.958, "b": 4.553, "c": 8.01, "beta": 100.96}, "sites": [["Ag", "2a", 0, 0, 0], ["In", "2a", 0.2445, 0, 0.6882], ["In", "2a", 0.4842, 0, 0.4591], ["Po", "2a", 0.4383, 0, 0.7922], ["Po", "2a", 0.6806, 0, 0.467], ["Po", "2a", 0.9032, 0, 0.2662], ["I", "2a", 0.1902, 0, 0.0052]], "relaxed_in": "r²SCAN+rVV10", "starting_structure": "a guess, made by putting other elements into another crystal's structure, with its cell estimated from like compounds, by learned potentials and a fit to DFT's volumes"}, "ground_state": {"method": "r²SCAN+rVV10", "program": "dft", "energy_above_hull_meV_per_atom": 41, "magnetic_order": "none"}, "notes_on_the_results": {"notes": ["Spin–orbit coupling takes much of HSE06's gap, so this spectrum, which lacks it, may be far from the real one.", "Every transition is moved up by 0.33 eV, which makes the least direct gap 0.58 eV, as in HSE06. That is also its band gap.", "The transition across r²SCAN+rVV10's least direct gap, at Γ, is weak: its Kane energy 2|p|²/m is 0.91 eV, as a mean over polarisations. The first transition at that point whose mean Kane energy is 1 eV or more lies 0.22 eV higher.", "Some polarisation reaches 1 per μm at 0.60 eV, and at 1.05 eV all of them do, a spread of 0.45 eV. The first polarisation lies along b and the last at 25° from a, 90° apart.", "Up to 8 eV, the mean ε₂, smoothed by 0.1 eV, has peaks of 9.3 at 2.9 eV and 10 at 4.5 eV.", "Light of 589 nm lies above the direct gap, so the index there is the real part of a complex one, which we haven't tested and which can change fast with the wavelength. The mean index doesn't rise from 656 nm to 486, where it is 3.49 and 3.38, so it has no Abbe number.", "Sunlight (AM1.5G) offers 63.1 mA/cm² above the band gap of 0.58 eV, of which a film 500 nm thick on a mirror, with no reflection at its front, absorbs 56.9. With only the radiative loss of a perfect absorber with that gap, a film's efficiency would be 16.4%. That is as uncertain as the absorption near the edge.", "The shift exceeds the gap that it corrects, so the strength of the absorption near the edge is uncertain. If p, d or f levels of Po and I form a band edge, spin–orbit coupling mixes them, which can brighten a weak or forbidden transition, though not one that parity forbids, and can shrink the spread between polarisations.", "Spin–orbit coupling, which is left out, leaves little or no band gap, and may move the onsets too. A solar cell's efficiency could be far from this one."]}, "run_times": {"this_property": ["HSE06 single point with band energies, 2 runs (7 atoms, 72 k-points): 55 s (bands at 2 k-points) and 58 s (bands at 5 k-points) on 16 vCPUs (Intel Xeon).", "HSE06 single point (7 atoms, 72 k-points): 44 s on 16 vCPUs (Intel Xeon).", "r²SCAN+rVV10 single point with independent-particle optics, 2 runs (7 atoms, 128 k-points): 41 s (1 k-point for the optics, 11 empty bands) and 9.4 min (46 empty bands, k·p interpolation between the k-points) on 4 vCPUs (AMD EPYC).", "Together these used 82 vCPU-minutes."]}}